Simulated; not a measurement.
{"title": "Co-reactant's ligand exchange, on α-cristobalite SiO₂(101) with 4.9 single silanols per nm²: first MoCl₅ binds at O–H and loses Cl as HCl; and in this step N₂H₄ replaces the grafted group's Cl with NHNH₂, releasing HCl", "sort": "co-reactant's ligand exchange", "process": "Steps of this sort occur in a co-reactant's half-cycle of atomic layer deposition. These molecules and this surface are one of many combinations that were calculated for comparison, and need not be a working process.", "equation": "O–MoCl₄* + N₂H₄ → O–MoCl₃(NHNH₂)* + HCl", "notation": "A star marks what is bound to the surface. The atoms before a grafted atom count the surface's hydrogens that its ligands have taken, and it may be bonded to more.", "surface": "α-cristobalite SiO₂(101) with 4.9 single silanols per nm², carrying the product of O–H* + MoCl₅ → O–MoCl₄* + HCl. Its Mo atom is bonded to one O of the face's own", "molecules": ["MoCl₅, molybdenum pentachloride", "N₂H₄, hydrazine", "HCl, hydrogen chloride"], "series": [{"series": "on several surfaces: first MoCl₅ binds at X–H and loses Cl as HCl; and in this step N₂H₄ replaces the grafted group's Cl with NHNH₂, releasing HCl", "what_changes": "the surface", "here": "α-cristobalite SiO₂(101) with 4.9 single silanols per nm²"}, {"series": "on α-cristobalite SiO₂(101) with 4.9 single silanols per nm²: first MCl₅ binds at O–H and loses Cl as HCl; and in this step N₂H₄ replaces the grafted group's Cl with NHNH₂, releasing HCl", "what_changes": "the central atom M", "here": "Mo"}, {"series": "on α-cristobalite SiO₂(101) with 4.9 single silanols per nm²: first a precursor of Mo binds at O–H and loses Cl as HCl; and in this step N₂H₄ replaces the grafted group's Cl with NHNH₂, releasing HCl", "what_changes": "the rest of the precursor", "here": "MoCl₅"}, {"series": "on α-cristobalite SiO₂(101) with 4.9 single silanols per nm²: first MoCl₅ binds at O–H and loses Cl as HCl; and in this step HY replaces the grafted group's Cl with Y, releasing HCl", "what_changes": "the molecule HY", "here": "N₂H₄"}], "method": {"slab": "The slab was cut from the bulk crystal, with two sheets of tetrahedra. Its lowest layers are held at the bulk's places, and their cut bonds are capped with H. Its top was annealed with the learned potential PET-MAD-S 1.6, and r²SCAN+rVV10 then chose among several forms. The cell has r²SCAN+rVV10's own lattice constants. For this record DFT relaxed all but the 40 held atoms of the slab's 116 (MoSi₃₂H₁₅O₆₄Cl₄), in a periodic cell of 12.86 by 12.86 Å at 99° (1.63 nm²) that is 25 Å high.", "dft": "Plane-wave PAW DFT in our DFT code, with a cutoff of 540 eV (around which the plane waves fade out), the Γ point alone, Gaussian smearing of 0.01 eV and a dipole correction. Each gas is one molecule in a box, at the same cutoff. Structures were converged on r²SCAN+rVV10's own forces, to 0.03 eV/Å unless a doubt says otherwise, by our optimiser, in which a learned potential only chooses the next point. Each energy is then a single point with a search for lower electronic states, magnetic ones included. The values in HSE06-D3(BJ), rev-vdW-DF2 and RPBE are such single points on r²SCAN+rVV10's structures, and not those methods' own minima or saddles. RPBE has no dispersion term, so can put a state that dispersion binds, as it does a large adsorbed molecule, far too high.", "search": "Paths were searched with the potential PET-MAD (PET-MAD-S 1.6, learned from r²SCAN without spin), with D3(BJ) added. From 12 choices of reacting atoms it relaxed 277 poses with the bonds half made, tried to climb from 37 of them to saddles, and drove the bonds from 20 other starts, and found 27 paths, repeats included. The choices were of these sorts: at the grafted Mo, with the molecule's hydrogen going straight to the Cl; at the grafted Mo, with the molecule's proton passed on by an OH bonded to one Si. A second learned potential made 175 further searches for saddles and relaxed 200 poses of the adsorbed gas. 8 of the lowest paths were then tried in DFT. The record gives one that runs downhill from the gas if there is one, and otherwise the lowest, preferring those without side reactions. Each saddle has a negative curvature in DFT, and was followed down on both sides. A lower path, or another reaction altogether, may exist. Any barrier between the gas and the path's start wasn't searched for in DFT.", "clusters": "A value “on a cluster” is the slab's in HSE06-D3(BJ), plus the named method's less HSE06-D3(BJ)'s on H9Cl4MoN2O2Si, which is cut from each structure around the reacting atoms, with H on its 4 cut bonds. A gas is its own cluster. Those runs are our DFT code's, all-electron and scalar-relativistic, with the functionals in x2c-TZVPPall with added diffuse functions, and with no counterpoise correction. CCSD(T) is on restricted Hartree–Fock orbitals, with a frozen core and frozen natural orbitals, in x2c-TZVPPall, and MP2 adds the step to x2c-QZVPPall with diffuse functions, without extrapolating. Whatever the cluster leaves out, such as most of a molecule's binding by dispersion, stays the hybrid's.", "zero_point_terms": "They are harmonic, from the vibrations of 15 atoms at and around the reacting bonds, with all the others held. Each is for r²SCAN+rVV10's own states, and needn't suit a method whose value is between others."}, "known_errors": ["This sort of step missed our check against measurements. Against 4 measured apparent activation energies, of silanes with silica's OH and of water with Al–CH₃, with zero-point terms added, r²SCAN+rVV10 was off by 0.27 eV on average (31% of their mean size), and too low in 2. On the same structures the error was 0.26 eV (30%) in HSE06-D3(BJ), 0.28 eV (33%) in rev-vdW-DF2, 0.48 eV (56%) in RPBE. Of 5 differences over 0.3 eV between those cases, r²SCAN+rVV10 had the right sign in 3, and was off by 0.45 eV (55%) on average. One reference was measured in supercritical CO₂, and one is our slope through two measured rates. No barrier of a metal precursor, or on a nitride, was checked. As a rough test of energies, one molecule's ligand exchanges in r²SCAN+rVV10 released this share of a whole cycle's measured heat, which includes the film's condensation: 72% for Al₂O₃.", "In 97 random steps of this kind, searched with one potential, a second search with twice the tries found a path more than 0.1 eV lower, or one with no barrier, in 16, where barriers averaged 0.9 eV. Three slower ones hadn't ended, and neither search can find a mechanism that wasn't among its routes.", "On our structures, mostly of non-metals, VASP's single points repeated 133 of r²SCAN+rVV10's barriers to 0.008 eV on average (1% of their mean size), and 159 reaction energies to 0.012 eV (1%). A finer k-mesh moved such values by under 0.01 eV on average (under 1%), and by 0.17 eV at most.", "Energies are electronic ones, extrapolated to no smearing, with no zero-point, thermal or entropy terms and no spin–orbit coupling. They hold for this slab and coverage, and the slab's size wasn't varied for this case."], "doubts": ["Some of these results are doubtful; see the notes after them."], "reacting_bonds": {"site_and_mechanism": "at the grafted Mo, with the molecule's proton passed on by an OH bonded to one Si", "bonds_to_form": ["Mo112–N117", "H119–O105", "H102–Cl113"], "bonds_to_break": ["N117–H119", "O105–H102"], "bonds_free_to_break_or_stay": ["Mo112–Cl113"]}, "outcome": "One saddle was found on the path.", "values": [{"quantity": "barrier", "definition": "The energy of the saddle less that of the adsorbed complex. The path itself starts 0.04 eV above the latter, and no barrier between those two was calculated.", "eV": null}, {"quantity": "saddle's energy from the gas", "definition": "The energy of the saddle less that of the reactants apart. It's negative where the saddle lies below the gas's level.", "eV": null}, {"quantity": "reverse barrier", "definition": "The energy of the saddle less that of the path's end.", "eV": null}, {"quantity": "adsorption energy", "definition": "The energy of the adsorbed complex less that of the reactants apart. It's negative where the gas binds, before it reacts. Only places near the reacting sites were searched.", "eV": {"r²SCAN+rVV10": -1.81, "CCSD(T) on a cluster": -1.73, "HSE06-D3(BJ)": -1.67, "rev-vdW-DF2": -1.66, "RPBE": -0.78, "ωB97M-V on a cluster": -1.67}, "agreement": "The slab's 3 methods with dispersion agree on the sign, and span 0.15 eV, or 8% of r²SCAN+rVV10's value. RPBE, without dispersion, has the same sign as r²SCAN+rVV10.", "zero_point_term_to_add_eV": {"r²SCAN+rVV10": 0.13}}, {"quantity": "reaction energy", "definition": "The energy of the products apart less that of the reactants apart. It's negative where the step releases energy. The surface after was relaxed from this path's end, and may not be in its lowest form.", "eV": {"r²SCAN+rVV10": -0.66, "CCSD(T) on a cluster": null, "HSE06-D3(BJ)": -0.66, "rev-vdW-DF2": -0.6, "RPBE": -0.36, "ωB97M-V on a cluster": null}, "agreement": "The slab's 3 methods with dispersion agree on the sign, and span 0.06 eV, or 9% of r²SCAN+rVV10's value. RPBE, without dispersion, has the same sign as r²SCAN+rVV10.", "zero_point_term_to_add_eV": {"r²SCAN+rVV10": -0.11}}, {"quantity": "reaction energy to the lowest product found", "definition": "The same equation's energy, to the lowest product of a separate search over sites and conformers, which a learned potential proposed and DFT relaxed. No path to that product was calculated. This case's series take this value. Its route or site, before it relaxed: at the grafted Mo, with the molecule's hydrogen going straight to the Cl. In it Mo112 is bonded to O98, N117, Cl115, Cl116 and Cl113; N117 is bonded to H120, N118 and Mo112.", "eV": {"r²SCAN+rVV10": -0.82, "HSE06-D3(BJ)": -0.8, "rev-vdW-DF2": -0.76, "RPBE": -0.42}, "agreement": "The slab's 3 methods with dispersion agree on the sign, and span 0.06 eV, or 7% of r²SCAN+rVV10's value. RPBE, without dispersion, has the same sign as r²SCAN+rVV10."}, {"quantity": "reaction energy before anything leaves", "definition": "The energy of the path's end less that of the reactants apart.", "eV": {"r²SCAN+rVV10": -0.92, "CCSD(T) on a cluster": null, "HSE06-D3(BJ)": -0.86, "rev-vdW-DF2": -0.81, "RPBE": 0.0, "ωB97M-V on a cluster": null}, "agreement": "The slab's 3 methods with dispersion agree on the sign, and span 0.11 eV, or 12% of r²SCAN+rVV10's value.", "zero_point_term_to_add_eV": {"r²SCAN+rVV10": -0.04}}, {"quantity": "desorption energy of what leaves", "definition": "The energy of the products apart less that of the path's end. It includes the surface's relaxation afterwards, and no barrier to it was searched for.", "eV": {"r²SCAN+rVV10": 0.26, "CCSD(T) on a cluster": null, "HSE06-D3(BJ)": 0.2, "rev-vdW-DF2": 0.21, "RPBE": -0.36, "ωB97M-V on a cluster": null}, "agreement": "The slab's 3 methods with dispersion agree on the sign, and span 0.06 eV, or 23% of r²SCAN+rVV10's value. RPBE, without dispersion, has the opposite sign to r²SCAN+rVV10.", "zero_point_term_to_add_eV": {"r²SCAN+rVV10": -0.07}}], "notes": ["No rate is given, since the barrier or the vibrations that were calculated don't support one.", "CCSD(T) on a cluster gave no energy for the path's end and the surface after the step. A closed shell or a doublet on the cluster can't stand for the slab's spin.", "ωB97M-V on a cluster gave no energy for the path's end and the surface after the step. A closed shell or a doublet on the cluster can't stand for the slab's spin."], "states": {"about": "All of these are r²SCAN+rVV10's, unless a key names another method. An atom's number is its place in the cell, and a bonded neighbour is any atom within about 1.3 times the sum of the covalent radii, which at a saddle can be a mere contact. Energies count from the surface before the step, with any arriving gas far away. An imaginary wavenumber is from DFT's curvature along a direction that the optimiser's model gave, so its size is a lower limit. Stiff vibrations are the harmonic ones above 1300 cm⁻¹, of the atoms around the reacting bonds alone. Atoms' moments are Hirshfeld's. A slab's gap and edges are those of the whole thin slab at its k-points, surface states and underside included, so they aren't the material's own. Where a molecule has no bound empty level, its LUMO is a state of its box. The dipole is the whole cell's, and is positive where its positive end is on top.", "in_order": [{"state": "the surface before the step", "is": "a minimum", "lengths_Å": {"H102–Cl113": 2.35, "O105–H102": 0.97, "Mo112–Cl113": 2.39}, "stiff_vibrations_per_cm": [3707], "bonded_neighbours_Å": {"H102": "O105 0.97", "O105": "H102 0.97, Si81 1.62", "Mo112": "O98 1.79, Cl115 2.25, Cl116 2.25, Cl114 2.29, Cl113 2.39", "Cl113": "Mo112 2.39"}, "bader_charges_e": {"H102": 0.62, "O105": -1.46, "Mo112": 2.23, "Cl113": -0.56}, "moments_muB": {"cell": 1.0, "Mo112": 0.78}, "gap_eV": {"r²SCAN+rVV10": 0.9, "HSE06-D3(BJ)": 2.12}, "band_edges_from_the_vacuum_eV": {"r²SCAN+rVV10": {"highest_filled": -6.77, "lowest_empty": -5.87}, "HSE06-D3(BJ)": {"highest_filled": -7.68, "lowest_empty": -5.55}}, "dipole_e_Å": -0.21}, {"state": "the arriving gas", "is": "a molecule of N₂H₄", "lengths_Å": {"N117–H119": 1.02}, "stiff_vibrations_per_cm": [1304, 1337, 1673, 1687, 3441, 3454, 3547, 3553], "bonded_neighbours_Å": {"N117": "H120 1.01, H119 1.02, N118 1.43", "H119": "N117 1.02"}, "bader_charges_e": {"N117": -0.69, "H119": 0.33}, "homo_lumo_gap_eV": {"r²SCAN+rVV10": 5.77, "HSE06-D3(BJ)": 6.32}}, {"state": "the adsorbed complex", "is": "a minimum off the path, the lowest that was found with the gas whole, which may lie at another site", "energy_eV": -1.81, "lengths_Å": {"N117–H119": 1.02, "N117–Mo112": 2.28, "N118–H104": 1.84}, "bonded_neighbours_Å": {"H104": "O100 0.99", "Mo112": "O98 1.84, Cl114 2.28, Cl115 2.30, Cl116 2.31, Cl113 2.41, N117 2.28", "N117": "H119 1.02, H120 1.02, N118 1.45, Mo112 2.28", "N118": "H121 1.02, H122 1.02, N117 1.45", "H119": "N117 1.02"}, "bader_charges_e": {"H104": 0.63, "Mo112": 2.28, "N117": -0.78, "N118": -0.71, "H119": 0.43, "sum over the atoms from the gas": 0.21}, "moments_muB": {"cell": 1.0, "Mo112": 0.8}, "gap_eV": {"r²SCAN+rVV10": 0.9, "HSE06-D3(BJ)": 2.12}, "dipole_e_Å": -0.13}, {"state": "the path's start", "is": "a minimum", "energy_eV": -1.77, "lengths_Å": {"Mo112–N117": 2.28, "H119–O105": 2.79, "H102–Cl113": 2.28, "N117–H119": 1.02, "O105–H102": 0.97, "Mo112–Cl113": 2.41}}, {"state": "the saddle", "is": "a saddle", "energy_eV": -0.41, "lengths_Å": {"Mo112–N117": 2.04, "H119–O105": 1.01, "H102–Cl113": 1.82, "N117–H119": 1.83, "O105–H102": 1.04, "Mo112–Cl113": 2.53}, "angles_deg": {"H119–N117–Mo112": 107, "Cl113–Mo112–N117": 97, "N117–H119–O105": 156, "H102–O105–H119": 100, "O105–H102–Cl113": 163, "Mo112–Cl113–H102": 93}, "imaginary_wavenumber_per_cm": 139, "stiff_vibrations_per_cm": [1515, 1601, 1653, 2356, 2851, 3333, 3394, 3477], "bonded_neighbours_Å": {"H102": "O105 1.04", "O105": "H119 1.01, H102 1.04, Si81 1.73", "Mo112": "O98 1.93, N117 2.04, Cl116 2.31, Cl114 2.31, Cl115 2.32, Cl113 2.53", "Cl113": "Mo112 2.53", "N117": "H120 1.02, N118 1.42, Mo112 2.04", "H119": "O105 1.01"}, "bader_charges_e": {"H102": 0.63, "O105": -1.38, "Mo112": 2.25, "Cl113": -0.61, "N117": -0.8, "H119": 0.65}, "moments_muB": {"cell": 1.0, "Mo112": 0.85}, "gap_eV": {"r²SCAN+rVV10": 0.63, "HSE06-D3(BJ)": 1.81}, "dipole_e_Å": -0.42}, {"state": "the path's end", "is": "a minimum", "energy_eV": -0.92, "lengths_Å": {"Mo112–N117": 1.99, "H119–O105": 0.96, "H102–Cl113": 1.35, "N117–H119": 3.88, "O105–H102": 1.57, "Mo112–Cl113": 2.78}, "stiff_vibrations_per_cm": [1309, 1512, 1613, 2043, 3437, 3446, 3596, 3826], "bonded_neighbours_Å": {"H102": "Cl113 1.35", "O105": "H119 0.96, Si81 1.66", "Mo112": "O98 1.94, N117 1.99, Cl115 2.28, Cl116 2.32, Cl114 2.39, Cl113 2.78", "Cl113": "H102 1.35, Mo112 2.78", "N117": "H120 1.02, N118 1.32, Mo112 1.99", "H119": "O105 0.96"}, "bader_charges_e": {"H102": 0.45, "O105": -1.41, "Mo112": 2.1, "Cl113": -0.43, "N117": -0.61, "H119": 0.62}, "moments_muB": {"cell": 1.0, "Mo112": 1.16, "N117": -0.21, "N118": -0.18}, "gap_eV": {"r²SCAN+rVV10": 0.91, "HSE06-D3(BJ)": 2.17}, "dipole_e_Å": -0.27}, {"state": "the surface after the step", "is": "a minimum", "lengths_Å": {"Mo112–N117": 1.97, "H119–O105": 0.96, "N117–H119": 2.96}, "stiff_vibrations_per_cm": [1309, 1519, 1612, 3392, 3424, 3597, 3765], "bonded_neighbours_Å": {"O105": "H119 0.96, Si81 1.62", "Mo112": "O98 1.87, N117 1.97, Cl115 2.27, Cl116 2.28, Cl114 2.43", "N117": "H120 1.02, N118 1.33, Mo112 1.97", "H119": "O105 0.96"}, "bader_charges_e": {"O105": -1.45, "Mo112": 2.1, "N117": -0.61, "H119": 0.62}, "moments_muB": {"cell": 1.0, "Mo112": 1.17, "N117": -0.21, "N118": -0.17}, "gap_eV": {"r²SCAN+rVV10": 1.76, "HSE06-D3(BJ)": 3.0}, "band_edges_from_the_vacuum_eV": {"r²SCAN+rVV10": {"highest_filled": -5.89, "lowest_empty": -4.13}, "HSE06-D3(BJ)": {"highest_filled": -6.76, "lowest_empty": -3.76}}, "dipole_e_Å": -0.08}, {"state": "the leaving gas", "is": "a molecule of HCl", "lengths_Å": {"H102–Cl113": 1.28}, "stiff_vibrations_per_cm": [2969], "bonded_neighbours_Å": {"H102": "Cl113 1.28", "Cl113": "H102 1.28"}, "bader_charges_e": {"H102": 0.29, "Cl113": -0.29}, "homo_lumo_gap_eV": {"r²SCAN+rVV10": 7.77, "HSE06-D3(BJ)": 8.29}}]}, "structures": {"about": "Positions in Å of the reacting groups and the atoms that hold them, with the vacuum along +z. The slab is periodic in its plane, so two bonded atoms may be printed a cell apart. The minima and saddles are r²SCAN+rVV10's.", "the path's start": "Si81 5.15 12.26 12.79; O98 1.30 11.15 13.83; H102 4.42 12.12 14.89; O105 4.87 11.57 14.24; Mo112 1.04 10.89 15.63; Cl113 2.56 12.70 16.08; Cl114 -0.75 12.21 16.08; Cl115 -0.29 9.05 15.17; Cl116 1.40 10.12 17.77; N117 2.92 9.62 15.35; N118 2.85 8.17 15.41; H119 3.58 9.91 16.07; H120 3.39 9.85 14.47; H121 2.02 7.90 14.89; H122 2.64 7.94 16.38", "the saddle": "Si81 5.12 12.25 12.69; O98 1.47 11.27 13.77; H102 4.27 12.29 14.88; O105 4.87 11.66 14.29; Mo112 1.53 10.88 15.66; Cl113 2.89 13.01 15.82; Cl114 -0.41 12.06 16.12; Cl115 0.24 8.96 15.57; Cl116 2.33 10.54 17.79; N117 3.03 9.68 14.99; N118 3.43 8.48 15.62; H119 4.40 10.78 14.45; H120 2.96 9.47 13.99; H121 2.64 7.83 15.58; H122 3.57 8.69 16.61", "the path's end": "Si81 5.11 12.33 12.73; O98 1.32 11.21 13.81; H102 3.73 12.23 15.18; O105 4.87 11.70 14.25; Mo112 0.96 10.59 15.61; Cl113 2.76 12.66 16.02; Cl114 -0.68 12.28 16.00; Cl115 -0.64 9.01 15.28; Cl116 1.49 10.20 17.84; N117 2.44 9.33 15.20; N118 2.92 8.28 15.85; H119 5.66 11.44 14.74; H120 2.91 9.41 14.30; H121 3.82 7.93 15.54; H122 2.65 8.23 16.83"}, "notes_on_the_results": {"doubts": ["Another proposed path, which might be lower, came to nothing in DFT. It reacted in another way first."]}, "run_times": ["search for the lowest product with the learned potential PET-MAD and D3(BJ), 2 runs (118 to 122 atoms): 513 to 705 s each on 16 vCPUs (AMD EPYC).", "first guesses at the step's saddles with the learned potential PET-MAD and D3(BJ), 2 runs (118 to 122 atoms): 337 to 398 s each on 16 vCPUs (AMD EPYC, Intel Xeon).", "relaxations with a learned potential, and not DFT, 3 runs (116 to 122 atoms): 39 to 96 s each on one shared H100.", "checks of the proposed structures with the learned potential PET-MAD and D3(BJ), 3 runs (118 to 122 atoms): 42 to 626 s each on 8 vCPUs (AMD EPYC, Intel Xeon).", "r²SCAN+rVV10 relaxation in our DFT code, with the learned potential PET-MAD choosing the steps, 15 runs (112 to 122 atoms): 25 to 311 s each on 16 vCPUs (AMD EPYC, Intel Xeon, Intel Xeon 6975P-C).", "r²SCAN+rVV10 single point in our DFT code, with a search for lower electronic states, 18 runs (112 to 122 atoms): 40 to 457 s each on 16 vCPUs (AMD EPYC, AMD EPYC 9755, Intel Xeon).", "r²SCAN+rVV10 relaxation of a molecule in our DFT code, with the learned potential PET-MAD choosing the steps, 3 runs (2 to 6 atoms): 19 to 64 s each on 8 vCPUs (AMD EPYC, AMD EPYC 9755).", "r²SCAN+rVV10 single point of a molecule in our DFT code, with a search for lower electronic states, 3 runs (2 to 6 atoms): 15 to 84 s each on 8 vCPUs (AMD EPYC, Intel Xeon).", "search for the step's paths with the learned potential PET-MAD and D3(BJ) (122 atoms): 6,780 s on 16 vCPUs (AMD EPYC).", "searches for saddles and their ends with a learned potential, and not DFT, 3 runs (122 atoms): 58 to 529 s each on one shared H100.", "turning groups about their bonds, with no energies: 2 s on 4 vCPUs (Intel Xeon).", "r²SCAN+rVV10 search for saddles and their ends in our DFT code, with the learned potential PET-MAD choosing the steps (122 atoms): 8,004 s on 16 vCPUs (Intel Xeon).", "rev-vdW-DF2 single point in our DFT code, with a search for lower electronic states, 2 runs (116 to 120 atoms): 112 to 147 s each on 16 vCPUs (AMD EPYC, Intel Xeon).", "RPBE single point in our DFT code, with a search for lower electronic states, 2 runs (116 to 120 atoms): 74 to 81 s each on 16 vCPUs (AMD EPYC, Intel Xeon).", "HSE06-D3(BJ) single point in our DFT code, with a search for lower electronic states (120 atoms): 324 s on 16 vCPUs (AMD EPYC).", "ωB97M-V single point in our DFT code, with a search for lower electronic states (120 atoms): 1,514 s on 16 vCPUs (AMD EPYC 9755).", "rev-vdW-DF2 single point of a molecule in our DFT code, with a search for lower electronic states, 2 runs (2 to 6 atoms): 17 to 20 s each on 8 vCPUs (AMD EPYC, AMD EPYC 9755).", "RPBE single point of a molecule in our DFT code, with a search for lower electronic states, 2 runs (2 to 6 atoms): 9 to 12 s each on 8 vCPUs (AMD EPYC, AMD EPYC 9755).", "HSE06-D3(BJ) single point of a molecule in our DFT code, with a search for lower electronic states, 2 runs (2 to 6 atoms): 21 to 50 s each on 8 vCPUs (AMD EPYC, Intel Xeon).", "HSE06-D3(BJ) single point in our DFT code, with a search for lower electronic states (116 atoms): 20 s on one H200.", "rev-vdW-DF2 single points on 4 structures in our DFT code, with a search for lower electronic states (122 atoms): 535 s on 16 vCPUs (Intel Xeon).", "RPBE single points on 4 structures in our DFT code, with a search for lower electronic states (122 atoms): 366 s on 16 vCPUs (AMD EPYC).", "HSE06-D3(BJ) single points on 4 structures in our DFT code, with a search for lower electronic states (122 atoms): 2,140 s on 16 vCPUs (AMD EPYC 9755).", "r²SCAN+rVV10 force constants by finite differences in our DFT code, 5 runs (116 to 122 atoms): 1,082 to 2,863 s each on 16 vCPUs (AMD EPYC, Intel Xeon).", "r²SCAN+rVV10 force constants by finite differences in our DFT code, 2 runs (2 to 6 atoms): 66 to 100 s each on 8 vCPUs (AMD EPYC, AMD EPYC 9755).", "single points of a molecule or a capped cluster in HSE06-D3(BJ), ωB97M-V, r²SCAN+rVV10, in a triple-zeta basis, in our DFT code, 5 runs (2 to 19 atoms): 4 to 292 s each on 8 vCPUs (AMD EPYC 9755, Intel Xeon).", "CCSD(T) of a molecule or a capped cluster in a triple-zeta basis, with MP2 in a quadruple-zeta one, in our DFT code (13 atoms): 609 s on 16 vCPUs (AMD EPYC).", "CCSD(T) of a molecule or a capped cluster in a triple-zeta basis, with MP2 in a quadruple-zeta one, in our DFT code, 2 runs (2 to 6 atoms): 5 to 6 s each on 8 vCPUs (AMD EPYC, AMD EPYC 9755).", "CCSD(T) of a molecule or a capped cluster in a triple-zeta basis, with MP2 in a quadruple-zeta one, in our DFT code, 2 runs (19 atoms): 2,163 to 6,295 s each on 32 vCPUs (AMD EPYC 9755)."]}